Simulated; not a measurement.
{"formula": "ScGeMoO6", "space_group": "P4_2nm", "property": "electric field gradients and quadrupole couplings", "method": {"name": "r²SCAN+U (U = 2.7 eV on Mo)", "program": "dft", "known_error": "In our tests on 74 crystals, none a known magnet or with a U, 83 quadrupole couplings lay typically 10% from the measured ones, but small ones can be far off, and in four salts with nearly degenerate d orbitals Fe's Mössbauer splittings were mostly 1.6 to 3 times too large."}, "notes": ["The gradients are for atoms at rest. Vzz is the tensor's principal value of largest size. A coupling is the size of eQVzz/h, for the isotope's tabulated quadrupole moment Q (Stone, IAEA, INDC(NDS)-0833, 2021). A site's number counts its element's sites in the structure's order.", "The gradients are those of the magnetic state, whose order, uneven filling of the orbitals or slight distortion can give a site a gradient or an asymmetry that the structure's symmetry forbids. Where it makes a site's atoms differ, the largest is given. An NQR line leaves out the hyperfine field of that order, which would split it.", "The remaining notes are on the crystal's structure and ground state.", "The gap in r²SCAN+U may be too narrow, but a U on Mo or W can also open a gap in a crystal that is really a metal.", "r²SCAN+U can choose the wrong magnetic order, or give one to a crystal that really has none.", "A U can give moments to a compound with one d electron that really has none, as it does the metal SrVO₃, and VO₂, whose ions really pair."], "caution": "Some of these results are doubtful; see the notes after them.", "values": {"sites": {"Sc": {"Vzz_1e21_V_per_m2": 2.96, "asymmetry": 0.99, "isotope": "45Sc", "quadrupole_coupling_size_MHz": 15.7, "highest_NQR_line_MHz": 3.01}, "Ge": {"Vzz_1e21_V_per_m2": -3.14, "asymmetry": 0.97, "isotope": "73Ge", "quadrupole_coupling_size_MHz": 14.9, "highest_NQR_line_MHz": 2.28}, "Mo": {"Vzz_1e21_V_per_m2": 9.01, "asymmetry": 0.7, "isotope": "95Mo", "quadrupole_coupling_size_MHz": 4.8, "highest_NQR_line_MHz": 1.33}, "O1": {"Vzz_1e21_V_per_m2": 5.48, "asymmetry": 0.23, "isotope": "17O", "quadrupole_coupling_size_MHz": 3.39, "highest_NQR_line_MHz": 1.01}, "O2": {"Vzz_1e21_V_per_m2": 6.15, "asymmetry": 0.54, "isotope": "17O", "quadrupole_coupling_size_MHz": 3.81, "highest_NQR_line_MHz": 1.09}, "O3": {"Vzz_1e21_V_per_m2": 8.26, "asymmetry": 0.43, "isotope": "17O", "quadrupole_coupling_size_MHz": 5.11, "highest_NQR_line_MHz": 1.48}}}, "structure": {"cell": {"a": 4.59, "c": 9.198}, "sites": [["Sc", "2a", 0, 0, 0], ["Ge", "2a", 0, 0, 0.3373], ["Mo", "2a", 0, 0, 0.6687], ["O", "4c", 0.1839, 0.1839, 0.4988], ["O", "4c", 0.2036, 0.2036, 0.1845], ["O", "4c", 0.2101, 0.2101, 0.8319]], "relaxed_in": "r²SCAN+U (U = 2.7 eV on Mo)", "starting_structure": "a calculated one from the Alexandria database"}, "ground_state": {"method": "r²SCAN+U", "program": "dft", "energy_above_hull_meV_per_atom": 51, "magnetic_order": "antiferromagnetic"}, "notes_on_the_results": {"notes": ["Where the asymmetry is near 1, Vzz's sign and axis say little.", "The remaining notes are on the crystal's structure and ground state.", "The electrons with a U may settle in several states, and this is the lowest that a search found in this cell."]}, "run_times": {"this_property": ["r²SCAN+U single point with electric field gradients (18 atoms, 192 k-points, spin-polarised): 26 s on 16 vCPUs (AMD EPYC)."]}}